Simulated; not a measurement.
{"formula": "SrLaCuTe2Se", "space_group": "Cmcm", "property": "band gap under pressure", "method": {"name": "r²SCAN+rVV10, from cells of slightly less and more volume with the shape and atoms relaxed, at 0 K", "program": "dft", "known_error": "In our tests of r²SCAN on nine mostly stiff crystals without moments, the gap's dE/d ln V was on average 1.0 eV from the measured one and its dE/dP 7 meV per GPa, though a soft crystal's error per GPa can be many times that."}, "notes": ["The slopes leave out spin–orbit coupling, which can change them.", "The remaining notes are on the crystal's structure and ground state.", "r²SCAN+rVV10 puts Cu's and Ag's filled d levels too high, so such a compound's gap is typically 0.6 to 1.1 eV too narrow, and can close.", "With spin–orbit coupling a gap in r²SCAN+rVV10 is usually too narrow, so it needn't be nearer the real one than the gap without."], "values": {"gap_slope_with_pressure_meV_per_GPa": -42.1, "gap_slope_with_log_volume_eV": 1.94, "least_direct_gap_slope_with_log_volume_eV": 1.01, "hydrostatic_bulk_modulus_GPa": 46.0}, "structure": {"cell": {"a": 4.362, "b": 14.297, "c": 11.221}, "sites": [["Sr", "4c", 0, 0.2703, 0.25], ["La", "4a", 0, 0, 0], ["Cu", "4c", 0, 0.5283, 0.25], ["Te", "8f", 0, 0.3499, 0.5748], ["Se", "4c", 0, 0.9298, 0.25]], "relaxed_in": "r²SCAN+rVV10", "starting_structure": "a calculated one from the Open Quantum Materials Database"}, "ground_state": {"method": "r²SCAN+rVV10", "program": "dft", "energy_above_hull_meV_per_atom": 51, "band_gap_eV": 1.05, "band_gap_with_spin_orbit_eV": 0.92, "magnetic_order": "none"}, "notes_on_the_results": {"notes": ["With 2% less and more volume (steps of 0.02 in ln V), and the shape and atoms relaxed, the pressure changes by +0.96 and −0.88 GPa, which is a bulk modulus of 46.0 GPa. Each 1% of volume changes a by 0.32%, b by 0.37% and c by 0.32%.", "The r²SCAN+rVV10 gap changes by −39 meV when squeezed and by +38 meV when stretched, so dE/d ln V is 1.94 eV and dE/dP is −42.1 meV per GPa.", "The least direct gap changes by −21 meV when squeezed and by +20 meV when stretched, so its dE/d ln V is 1.01 eV and its dE/dP is −22.0 meV per GPa."]}, "run_times": {"this_property": ["r²SCAN+rVV10 relaxation in a fixed cell, 6 runs (12 atoms, 108 k-points): from 12 s (1 step) to 28 s (5 steps) on 16 vCPUs (AMD EPYC), summing to 2.0 min.", "r²SCAN+rVV10 single point with band energies, 3 runs (12 atoms, 24 k-points, bands at 56 k-points): 12 to 14 s each on 16 vCPUs (AMD EPYC), summing to 39 s.", "Together these used 43 vCPU-minutes."]}}